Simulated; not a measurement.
{"formula": "Ba8Rh2N", "space_group": "C2/m", "property": "one free layer's structure and bands, and the energy to peel it off the crystal", "method": {"name": "r²SCAN+rVV10", "program": "dft", "known_error": "In our tests its exfoliation energies lay within the wide scatter of measurements for three crystals and 35% under the one measurement for a fourth, and of gapless layers only graphene has been compared, whose work function it put 0.3 eV too low."}, "notes": ["The layer's values leave out spin–orbit coupling.", "The layer was relaxed with about 14 Å of vacuum between its images, keeping its symmetry, and wasn't tested for distortions or unstable vibrations. Its cell is converged to about 0.3% by its stress, with any steps made between relaxations in fixed cells.", "The space group and the ground state are the bulk crystal's, as are the sizes of the errors in the later notes, though their warnings about the method hold for the layer too."], "caution": "Some of these results are doubtful; see the notes after them.", "values": {"exfoliation_energy_meV_per_Å2": 33.9, "exfoliation_energy_meV_per_atom": 192, "layer_band_gap_eV": 0.0, "layer_states_at_fermi_level_per_eV_per_atom": 0.79, "layer_work_function_eV": 2.57, "layer_magnetic_order": null, "layer_thickness_between_outermost_nuclei_Å": 4.33, "layer_strain_when_freed_percent": {"least": -3.5, "greatest": 3.1}, "layer_spacing_in_the_crystal_Å": 7.3, "shortest_contact_between_layers_Å": 4.2}, "structure": {"free_layer": {"layer_group_in_its_standard_setting": "c2/m11", "cell": {"a": 7.929, "b": 7.929, "gamma": 99.72}, "columns": ["element", "x", "y", "height_Å"], "atoms": [["Ba", 0.1305, 0.8695, -2.164], ["Ba", 0.5364, 0.4636, -2.01], ["Ba", 0.037, 0.3196, -1.138], ["Ba", 0.6804, 0.963, -1.138], ["Ba", 0.3196, 0.037, 1.138], ["Ba", 0.963, 0.6804, 1.138], ["Ba", 0.4636, 0.5364, 2.01], ["Ba", 0.8695, 0.1305, 2.164], ["Rh", 0.3192, 0.6808, -0.328], ["Rh", 0.6808, 0.3192, 0.328], ["N", 0.0, 0.0, 0.0]], "relaxed_in": "r²SCAN+rVV10"}, "bulk_crystal": {"cell": {"a": 12.566, "b": 9.913, "c": 7.465, "beta": 101.93}, "sites": [["Ba", "4i", 0.1568, 0, 0.2875], ["Ba", "4i", 0.4291, 0, 0.7312], ["Ba", "8j", 0.1235, 0.1832, 0.8371], ["Rh", "4i", 0.3248, 0, 0.0443], ["N", "2a", 0, 0, 0]], "relaxed_in": "r²SCAN+rVV10", "starting_structure": "a calculated one from the Alexandria database"}}, "ground_state": {"method": "r²SCAN+rVV10", "program": "dft", "energy_above_hull_meV_per_atom": 57, "magnetic_order": "ferromagnetic", "kind_of_order_is_decided_in_this_method": false}, "notes_on_the_results": {"notes": ["Those differ slightly, which adds to the error of any difference between the runs, and can by itself fail a check.", "The crystal's moments died in the free layer, and its values are without them. But its runs passed through a lower state on the way, so it may well be magnetic, and no order is given.", "The shortest contact between the crystal's layers is Ba–Ba, which may be partly a chemical bond, unlike those in the van der Waals crystals of our tests.", "The remaining notes are on the crystal's structure and ground state.", "The magnetic order is undecided, since no order with opposed spins was tried. DFT often gives a metal weak moments that the real one lacks, so this one's may not be real."]}, "run_times": {"this_property": ["r²SCAN+rVV10 single point, 12 runs (11 atoms, 441 k-points, spin-polarised): 1.8 to 16 min each on 16 vCPUs, summing to 54 min.", "r²SCAN+rVV10 single point, 5 runs (11 atoms, 49 k-points, cell with vacuum): from 26 s to 9.6 min (spin-polarised) on 16 vCPUs (AMD EPYC), summing to 19 min.", "r²SCAN+rVV10 relaxation in a fixed cell, 6 runs (11 atoms, 49 k-points, cell with vacuum): from 91 s (3 steps) to 8.8 min (spin-polarised, 7 steps) on 16 vCPUs (AMD EPYC), summing to 32 min.", "r²SCAN+rVV10 single point with band energies (11 atoms, 49 k-points, bands at 90 k-points, cell with vacuum): 58 s on 16 vCPUs (AMD EPYC).", "Together these used 28 vCPU-hours."]}}